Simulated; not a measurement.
{"formula": "Mg4In4Sn", "space_group": "I4/mmm", "property": "plasma frequency and Fermi velocity", "method": {"name": "r²SCAN", "program": "The DFT code and BoltzTraP2 26.3.1", "known_error": "In our tests on 28 metals, its plasma frequencies missed the measured ones by 13% in the median and were mostly too high, most of all in the magnets Fe and FeSn, at 1.7 and 2.6 times the measured."}, "notes": ["BoltzTraP2 interpolated the bands from 692 irreducible k-points. The sums over the Fermi surface are at 300 K, without spin–orbit coupling. The plasma frequency is Drude's, unscreened. All electrons are taken to have one mean free path λ, which isn't calculated. Correlations that make electrons heavier are left out."], "structure": {"cell": {"a": 9.784, "c": 4.425}, "sites": [["Mg", "8h", 0.3343, 0.3343, 0], ["In", "8i", 0.3291, 0, 0], ["Sn", "2a", 0, 0, 0]], "relaxed_in": "r²SCAN", "starting_structure": "a calculated one from the Alexandria database"}, "values": {"plasma_frequency_eV": 7.3, "rms_fermi_velocity_1e5_m_per_s": 11.2, "resistivity_times_mean_free_path_1e-16_ohm_m2": 11.0, "lowest_plasma_frequency_eV": 7.01, "highest_plasma_frequency_eV": 7.43, "resistivity_times_mean_free_path_along_best_axis_1e-16_ohm_m2": 10.8, "resistivity_times_mean_free_path_along_worst_axis_1e-16_ohm_m2": 11.4}, "ground_state": {"method": "r²SCAN", "program": "dft", "energy_above_hull_meV_per_atom": 78, "magnetic_order": "none"}, "notes_on_the_results": {"notes": ["The plasma frequency is 7.43 eV in the ab plane and 7.01 along c, with a root mean square of 7.30. On their own k-mesh, these sums have 0.38 states per eV and atom at the Fermi level.", "The resistivity times λ is 10.8 × 10⁻¹⁶ Ω m² in the ab plane and 11.4 along c, with a harmonic mean of 11.0."]}, "run_times": {"this_property": ["r²SCAN single point with band energies (9 atoms, 192 k-points, bands at 48 k-points): 15 s on 4 vCPUs (AMD EPYC).", "r²SCAN single point with band energies, 6 runs (9 atoms, 192 k-points): from 7 s (bands at 110 k-points) to 16 s (bands at 692 k-points) on 16 vCPUs (AMD EPYC), summing to 75 s.", "BoltzTraP2, band interpolation and Boltzmann transport, 4 runs (9 atoms, 6 bands): from 12 s (48 irreducible k-points) to 16 s (692 irreducible k-points) on 4 vCPUs (Intel Xeon), summing to 52 s.", "Together these used 24 vCPU-minutes."]}}